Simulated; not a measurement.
{"formula": "K3DyAs2S8", "space_group": "C2/c", "property": "orbital make-up of the electronic states", "method": {"name": "r²SCAN+rVV10, with Löwdin's projections of the states", "program": "our DFT code", "known_error": "In our tests on 61 crystals, our DFT code and VASP agreed within 0.05 eV on a centre and 1 point on a share nine times in ten, but another choice of orbitals often changes a share by 10 to 60% of itself, and typically moves a centre by 0.1 eV, or by 0.3 for an early metal's d and 0.7 for a metal's p."}, "notes": ["Our DFT code projects the states on free atoms' orbitals, made orthogonal by Löwdin's method, and our own script averages over energy, so counts and shares are approximate.", "A shell's centre is the mean energy of the middle 80% of its filled states, over all its element's atoms, and its marks are the means around their 10% and 90% points. Its count includes its share of the bonds, so a formally empty shell has one too.", "Energies are from the valence-band top, and states are counted down to −17 eV. A shell may have gaps between its marks, so its centre is a mean and needn't be a level. Weight in a distant band can pull a mark far out, and the centre too.", "The shares of the highest filled and the lowest empty state are means over any states that are degenerate with them. Those within 0.3 eV can differ, since a flatter band nearby can outweigh that state.", "The rest of the states lies in shells that aren't named, such as most elements' outer s, or in no orbital, as between the atoms. Most metals' empty p shells aren't projected on, so their neighbours' counts and shares take in part of that weight.", "The d shell of Dy is wide enough to take in part of the neighbours' states, so its weight in the filled states can be too high.", "The remaining notes are on the crystal's structure and ground state.", "Dy is calculated as trivalent, with its 4f electrons held in the core, so their moment and levels are left out. Its PAW file is pslibrary's, regenerated with an added f projector that was set by agreement with VASP.", "The gap in r²SCAN+rVV10 is usually too narrow, but the 4f levels that are left out, above all Pr's and Tb's, can really lie inside a wide gap, and make the real one narrower still."], "structure": {"cell": {"a": 10.313, "b": 18.511, "c": 8.742, "beta": 116.7}, "sites": [["K", "4a", 0, 0, 0], ["K", "4e", 0, 0.236, 0.25], ["K", "4e", 0, 0.4938, 0.25], ["Dy", "4e", 0, 0.7436, 0.25], ["As", "8f", 0.2193, 0.3778, 0.1012], ["S", "8f", 0.0129, 0.3559, 0.5219], ["S", "8f", 0.1793, 0.176, 0.6512], ["S", "8f", 0.2004, 0.1732, 0.064], ["S", "8f", 0.2464, 0.0085, 0.8741]], "relaxed_in": "r²SCAN+rVV10", "starting_structure": "a calculated one from the Materials Project"}, "values": {"filled_shells": {"K 3p": {"electrons_per_atom": 6.0, "centre_eV": -12.88, "lower_mark_eV": -13.3, "upper_mark_eV": -12.4}, "Dy 5d": {"electrons_per_atom": 1.8, "centre_eV": null, "lower_mark_eV": null, "upper_mark_eV": -0.8}, "As 4s": {"electrons_per_atom": 1.4, "centre_eV": -12.94, "lower_mark_eV": -15.5, "upper_mark_eV": -8.1}, "As 4p": {"electrons_per_atom": 2.7, "centre_eV": null, "lower_mark_eV": null, "upper_mark_eV": -4.0}, "S 3p": {"electrons_per_atom": 4.7, "centre_eV": -1.95, "lower_mark_eV": -5.0, "upper_mark_eV": -0.5}}, "shares_within_0.3_eV_of_the_valence_band_top_percent": {"S 3p": 96, "Dy 5d": 2, "the rest": 2}, "shares_within_0.3_eV_of_the_conduction_band_bottom_percent": {"S 3p": 52, "As 4s": 24, "Dy 5d": 9, "As 4p": 1, "the rest": 14}, "shares_of_the_highest_filled_state_percent": {"S 3p": 98, "the rest": 2}, "shares_of_the_lowest_empty_state_percent": {"S 3p": 50, "As 4s": 22, "Dy 5d": 6, "the rest": 21}}, "ground_state": {"method": "r²SCAN+rVV10", "program": "our DFT code", "energy_above_hull_meV_per_atom": 0, "magnetic_order_without_4f_moments": "none"}, "notes_on_the_results": {"notes": ["Part of Dy 5d lies far down, among the s bands, which pull its lower mark down to −12.1 eV, and can pull its centre too, which comes out at −3.30 eV, so neither is given as a value.", "Part of As 4p lies far down, among the s bands, which pull its lower mark down to −12.5 eV, and can pull its centre too, which comes out at −6.84 eV, so neither is given as a value.", "The highest energy at which K 3p holds most of the states is −12.57 eV, and the next band begins 0.05 eV above that."]}, "run_times": {"this_property": ["Our DFT code, r²SCAN+rVV10 single point with density of states (28 atoms, 4×4×4 k-mesh, 8×8×8 k-mesh for the density of states): 2.5 min on 16 vCPUs (AMD EPYC)."]}}